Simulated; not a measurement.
{"formula": "CaSi2", "space_group": "P6_3mc", "property": "optical response and colour of a metal", "method": {"name": "r²SCAN", "program": "dft", "known_error": "In our tests on 21 metals, its reflectance near 633 nm missed the measured one by 4 percentage points in the median, but by 19 to 28 in copper, TiN and AuAl₂, and in an earlier test by 38 in VN."}, "notes": ["The spectrum is that of independent particles, without local fields or spin–orbit coupling. The free electrons' damping isn't calculated, but taken as 0.1 eV. The transitions between bands are smeared by 0.1 eV, and their lifetimes, which would smooth peaks and dips, are left out.", "A reflectance is a flat surface's at normal incidence, and the colour is that of its mirror reflection in daylight. They and ε are means over polarisations. The film is free-standing and has that mean ε, and the sunlight is AM1.5G. The sphere is far smaller than the wavelength, and a value for a range is a mean over photon energy.", "The lowest plasmon is taken as the first energy at which ε₁ rises through zero with an ε₂ under 2, or under 5 if that zero is sharp. The strongest peak of energy loss can lie far higher."], "values": {"unscreened_plasma_energy_of_free_electrons_eV": 2.27, "least_unscreened_plasma_energy_over_polarisations_eV": 2.17, "polarisation_of_plasmon_and_onset": "none, as they are those of the mean ε", "lowest_plasmon_eV": 0.58, "interband_onset_eV": 0.98, "width_of_clear_window_above_plasmon_eV": 0.4, "reflectance_percent": {"450 nm": 48, "550 nm": 41, "633 nm": 40, "650 nm": 40}, "permittivity_at_633_nm": {"ε1": 16, "ε2": 7.8}, "interband_ε2": {"0.5 eV": 0.36, "0.75 eV": 0.02, "1 eV": 1.2, "1.25 eV": 3.2, "1.5 eV": 4.4, "2 eV": 7.9, "3 eV": 28, "5 eV": 10}, "colour_CIELAB": {"L*": 71, "a*": 1, "b*": -7, "C*": 7}, "sunlight_absorbed_by_an_opaque_piece_percent": 61, "daylight_through_a_10_nm_film_percent": 33, "width_of_hyperbolic_range_eV": 0.0, "absorption_of_a_small_sphere_in_water_um2_per_um3": {"400 to 700 nm": 6.0, "700 to 1350 nm": 1.6}, "mean_interband_ε2_from_800_to_2500_nm": 1.8}, "structure": {"cell": {"a": 3.861, "c": 10.206}, "sites": [["Ca", "2b", "1/3", "2/3", 0], ["Si", "2a", 0, 0, 0.215], ["Si", "2b", "1/3", "2/3", 0.3037]], "relaxed_in": "r²SCAN", "starting_structure": "a calculated one from the Alexandria database"}, "ground_state": {"method": "r²SCAN", "program": "dft", "energy_above_hull_meV_per_atom": 0, "magnetic_order": "none"}, "notes_on_the_results": {"notes": ["The free electrons' plasma energy is 2.27 eV (2.3 across c and 2.2 along c). With the transitions between bands, the lowest plasmon lies at 0.58 eV, where the mean ε₁ rises through zero and ε₂, with the free electrons' part, is 2.6. With such a loss a zero counts only if its width is under a fifth of its energy, and this one's width is 0.10 eV, which depends on the assumed damping. By axis, the lowest plasmons are: 0.59 eV across c and 0.56 eV along c.", "Up to 8 eV, the mean ε₂ of the transitions between bands has local peaks of 28 at 3.0 eV and 4.6 at 6.9 eV. It first reaches 1 at 0.98 eV. It stays under 1 from the plasmon up to 0.98 eV, which is a clear window of 0.40 eV.", "At 633 nm, depending on the polarisation, it reflects 41% across c and 38% along c, a contrast of 3 points.", "Between 0.5 and 5 eV, a small sphere of it in water absorbs with its most prominent peak at 0.54 eV, where its cross-section for each volume is 15 μm² per μm³ and ε is −3.1 + 3.6i for the polarisation that absorbs most. By 5 eV that cross-section has risen further, to 46. The sphere's plasmon needs ε₁ near −3.5 and a small ε₂.", "From 3.61 eV to 5.19 eV, ε₁ is negative for one polarisation and positive for another. But to count as hyperbolic it has to be larger in size than ε₂ in both, and no such range is 0.05 eV wide. Within that stretch it comes nearest at 4.55 eV, where ε is −6.4 + 12i across c and 5.5 + 10i along c."]}, "run_times": {"this_property": ["r²SCAN single point with independent-particle optics (6 atoms, 605 k-points, 67 bands, k·p interpolation between the k-points): 52 s on 4 vCPUs (Intel Xeon)."]}}